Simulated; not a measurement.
{"formula": "ZnTe", "space_group": "F-43m", "property": "point defect", "of": {"defect": "interstitial W"}, "method": {"name": "HSE06 supercell at one k-point, with the atoms relaxed from where r²SCAN+rVV10 left them after a search in PBEsol, and corrected for its size, with r²SCAN+rVV10's changes of energy in a larger supercell of 128 atoms", "program": "VASP 6.6.1, with our DFT code for the band gap and the permittivities, and pydefect 0.10.1 for the correction", "known_error": "Twelve levels of V to Ni in five semiconductors, none an oxide or halide, lay 0.2 eV too near the valence band on average and up to 0.75; those tests had no larger supercell, no relaxation in the hybrid and no 4d or 5d guest. This method failed a later check on impurities of many sorts, though it would have passed without the cases in Ge. It missed 11 of 52 measured levels, and we allowed at most a fifth. With each missed one put at a band edge, it was off by 17% of the gap on average, and a guess of mid-gap by 24%. That leaves out 54 more, which it hadn't settled or hadn't been run for. Of the 33 in hosts other than Ge it missed 2, and was off by 9%, against that guess's 24%."}, "notes": ["Charges from +4 to −4 were calculated, in a supercell of 54 atoms whose images lie 12.9 Å apart. There, at one mean-value k-point, away from Γ, VASP relaxed 38 defect structures with PBEsol, and then, with r²SCAN+rVV10, the best at each charge that the defect held. A relaxation stops, often at its first step in the second functional, once it is predicted to gain under 4 meV more in the first or 8 meV in the second, and that gain is counted. One that runs out of steps may have up to 50 meV left. The size correction (after Kumagai and Oba) uses a static permittivity of 10.3.", "Each charge's spin was chosen at a k-point that splits degenerate levels, and in PBEsol unless another came close there, so a higher one may be the true one. Only its likeliest places were calculated, so a lower one may have been missed. Only the nearest neighbours are listed, so longer bonds may be left out.", "Spin–orbit coupling is left out, though it is strong in the 5d shell of W, so any level or spin that involves that shell is less sure.", "The remaining notes are on the crystal's structure and ground state.", "The gap in r²SCAN+rVV10 is typically 20 to 30% too narrow, by our tests.", "With spin–orbit coupling a gap in r²SCAN+rVV10 is usually too narrow, so it needn't be nearer the real one than the gap without."], "caution": "Some of these results are doubtful; see the notes after them.", "structure": {"cell": {"a": 6.082}, "sites": [["Zn", "4a", 0, 0, 0], ["Te", "4c", 0.25, 0.25, 0.25]], "relaxed_in": "r²SCAN+rVV10", "starting_structure": "a measured one from the Crystallography Open Database"}, "values": {"host_band_gap_eV": 2.32, "stable_charges": [3, 2, 1, 0], "transition_levels": [{"charges": "+3/+2", "above_valence_band_eV": 0.31, "below_conduction_band_eV": 2.01}, {"charges": "+2/+1", "above_valence_band_eV": 0.9, "below_conduction_band_eV": 1.42}, {"charges": "+1/0", "above_valence_band_eV": 1.49, "below_conduction_band_eV": 0.83}], "capture_of_a_carrier": {"charge_before": 2, "captures": "electron", "zero_phonon_line_eV": 1.42, "relaxation_energy_eV": 0.16, "mean_phonon_energy_meV": 19, "huang_rhys_factor": 8.4, "classical_barrier_to_nonradiative_capture_eV": 2.46, "emission_peak_if_radiative_eV": 1.26, "emission_width_at_300_K_eV": 0.22}}, "ground_state": {"method": "r²SCAN+rVV10", "program": "our DFT code", "energy_above_hull_meV_per_atom": 0, "magnetic_order": "none"}, "notes_on_the_results": {"notes": ["VASP then relaxed the perfect cell and ten of the defect's structures in HSE06, on the same lattice but without dispersion forces. The perfect cell's atoms hardly moved. The valence-band top is the perfect cell's highest level, moved by r²SCAN's step from its k-point to the true top, and the gap of 2.3 eV is HSE06's by our DFT code. These values leave out spin–orbit coupling, which narrows the ground state's gap by 0.28 eV.", "With r²SCAN+rVV10, VASP also relaxed the states that are stable or nearly so in a larger supercell, of 128 atoms whose images lie 17.2 Å apart, and corrected them likewise. That changed their energies by −0.08 eV at +3, 0.00 eV at +2, +0.02 eV at +1, +0.01 eV at 0, +0.09 eV at −1 and +0.13 eV at −2. HSE06 wasn't run in that cell, and its energies at those charges are given the same changes.", "As the Fermi level rises through the gap, the defect's charge goes from +3 to +2, then +1, then 0. (+3/+2) lies 0.31 eV above the valence-band top and 2.01 eV below the conduction-band bottom. (+2/+1) lies 0.90 eV above the valence-band top and 1.42 eV below the conduction-band bottom. (+1/0) lies 1.49 eV above the valence-band top and 0.83 eV below the conduction-band bottom. No negative state was found to be stable in the gap (though the crossing (0/−1) lies only 0.40 eV inside the conduction band).", "Counting from the valence-band top, the study from r²SCAN+rVV10's energies, in the same gap, has (+3/+2) at 0.22 eV; (+2/+1) at 0.77 eV; (+1/0) at 1.35 eV.", "At a charge of +3, with three unpaired electrons and 94% of the atoms' spin on one W, it has 4 Zn at 2.87 Å and 6 Te at 2.96 Å. At a charge of +2, with two unpaired electrons and 91% of the atoms' spin on one W, it has 4 Zn at 2.70 to 2.89 Å and 6 Te at 2.95 to 3.06 Å. At a charge of +1, with one unpaired electron and 89% of the atoms' spin on one W, it has 4 Zn at 2.66 to 2.88 Å and 6 Te at 2.92 to 3.04 Å. At a charge of 0, it has 4 Zn at 2.66 to 2.72 Å and 6 Te at 3.03 Å.", "The defect's own relaxation in HSE06 gained 0.06 eV at +4, 0.03 eV at +3, 0.03 eV at +2, 0.02 eV at +1, 0.02 eV at 0, 0.05 eV at −1, 0.05 eV at −2, 0.05 eV at −3 and 0.05 eV at −4.", "At a charge of +2 the defect can capture an electron from the conduction-band bottom, which frees 1.42 eV. The atoms then move, by 2.5 amu^½ Å in mass-weighted distance, and give 0.16 eV to phonons, so the emission peaks at 1.26 eV. Of that relaxation, 0.03 eV is the correction for the cell's size, mostly for the ions' polarisation beyond it. The motion and its forces are only those within the cell. By the forces that set off that motion, the phonons' mean energy is 19 meV, and so the Huang–Rhys factor is 8.4. That makes the band 0.13 eV wide at half its height in the cold, and 0.22 eV at 300 K. The two states' parabolas cross 2.5 eV up, which is the classical barrier to capture without light. Any error in HSE06's gap passes into these energies. Stiff modes rule the phonons' mean energy, so the Huang–Rhys factor is a lower bound. This isn't the light of a transition within W's own d or f shells, which wasn't calculated. In our one test, HSE06 put the emission of C in GaN 0.6 eV too low.", "At a charge of −4 at least one starting structure didn't settle, or rearranged the whole cell, and is left out. Where W has a partly filled d or f shell, its levels are less sure, since its starting structures and spins come from semilocal functionals, and a hybrid too can misplace such a shell.", "The functionals r²SCAN+rVV10, HSE06 and DD-RSH-CAM agree that this defect can turn positive (a donor level), and that it is stable at a charge of +3, +2, +1 and 0. A level counts here however deep it is, and needn't dope the crystal. Of the levels that can be compared, (+3/+2) differs most: r²SCAN+rVV10, HSE06 and DD-RSH-CAM put it 9%, 13% and 19% of the way up their gaps, and differ by 10% of the gap. These results aren't independent: each hybrid starts from r²SCAN+rVV10's structures and spins and tries no other charge, and r²SCAN+rVV10 takes HSE06's band edges.", "Across a series of dopants between the atoms in this crystal, r²SCAN+rVV10 and HSE06 mostly agree on the trend of the levels that both give as values. Among 5 dopants, 12 pairs of those levels have the same charges and lie at least 5% of the gap apart in some functional, and both put 11 of these pairs in the same order. That leaves out any level that one of them doesn't settle, on which they may agree less. DD-RSH-CAM has too few of those levels to be compared."]}, "run_times": {"this_property": ["Our DFT code, r²SCAN single point, 2 runs (2 atoms): 4 s (6×6×6 k-mesh) and 5 s (9×9×9 k-mesh) on 4 vCPUs (AMD EPYC).", "Our DFT code, r²SCAN single point with band energies, 3 runs (2 atoms): from 3 s (6×6×6 k-mesh, bands at 9 k-points) to 4 s (6×6×6 k-mesh, bands at 45 k-points) on 4 vCPUs (AMD EPYC), summing to 10 s.", "Our DFT code, HSE06 single point with band energies (2 atoms, 6×6×6 k-mesh, bands at 3 k-points): 14 s on 16 vCPUs (AMD EPYC).", "Our DFT code, r²SCAN DFPT Γ-point phonons, permittivity and Born charges with their ground state (2 atoms, 7×7×7 k-mesh, further k-points of its own for the field's response): 13 s on 4 vCPUs (AMD EPYC).", "pydefect, finite-size charge corrections, 60 runs: 1 to 3 s each on 4 vCPUs, summing to 2.3 min.", "Its runs, timed or not, include those on the perfect crystal, and the semilocal search for the defect's structures."]}}